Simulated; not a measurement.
{"formula": "LaMgSn", "space_group": "Pnma", "property": "Bader charges", "method": {"name": "r²SCAN, with Bader's analysis of the density", "program": "our DFT code", "known_error": "In our tests on over 100 crystals, our DFT code's and VASP's mean charges of an element differed by 0.01 e in the median, and by about 0.3 e at most, in perchlorates, where our DFT code's match a calculation with all the electrons."}, "notes": ["A Bader charge is not an oxidation state: in a salt it's usually smaller, and in an alloy it also counts how the atoms share the space.", "Our own script averages the atoms' charges, and gives any maximum of the density on a bond between two like atoms of a non-metal or metalloid to those atoms.", "Electrons between the atoms, as in an electride, count as an atom's unless the density has a maximum there.", "The values leave out spin–orbit coupling.", "The remaining notes are on the crystal's structure and ground state.", "r²SCAN can give a metal moments that are too large, or that the real one lacks, and can choose the wrong order."], "values": {"mean_charges_e": {"La": 1.22, "Mg": 1.35, "Sn": -2.57}, "mean_basin_volumes_Å3": {"La": 27.2, "Mg": 9.3, "Sn": 48.7}}, "structure": {"cell": {"a": 7.966, "b": 4.683, "c": 9.13}, "sites": [["La", "4c", 0.0167, 0.25, 0.1781], ["Mg", "4c", 0.154, 0.25, 0.5659], ["Sn", "4c", 0.2791, 0.25, 0.8848]], "relaxed_in": "r²SCAN", "starting_structure": "a calculated one from the Alexandria database"}, "ground_state": {"method": "r²SCAN", "program": "our DFT code", "energy_above_hull_meV_per_atom": 7, "magnetic_order": "ferromagnetic"}, "notes_on_the_results": {"notes": ["The remaining notes are on the crystal's structure and ground state.", "The crystal lies 7 meV per atom above another structure of this formula, one built by analogy with a form of PrMgSn, in space group I4/mmm."]}, "run_times": {"this_property": ["Our DFT code, r²SCAN single point with Bader charges (12 atoms, 256 k-points, spin-polarised): 59 s on 16 vCPUs (AMD EPYC)."]}}